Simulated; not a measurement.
{"formula": "C24H21F2NO3", "space_group": "P1", "property": "effective masses", "method": {"name": "r²SCAN+rVV10 without spin–orbit coupling or phonons, as the bare bands' conductivity masses, averaged over each edge's carriers at 300 K", "program": "The DFT code and BoltzTraP2 26.3.1"}, "notes": ["A carrier's mass is the harmonic mean over directions.", "The distance to the next band is the least at one k-point, among the states within 0.1 eV of the edge.", "A density-of-states mass gives the effective density of states at 300 K, and can lie under the conductivity mass where a band isn't parabolic.", "Values are capped at 50 mₑ. A heavier mass is only rough, and the interpolation's noise can make it far too light.", "Coordinates of k are in the reciprocal axes of the conventional cell.", "The remaining notes are on the crystal's structure and ground state.", "In a crystal of molecules, the gap in r²SCAN+rVV10 was typically 35 to 45% narrower than by G₀W₀ in our tests."], "structure": {"cell": {"a": 5.932, "b": 7.43, "c": 11.054, "alpha": 72.11, "beta": 88.83, "gamma": 87.02}, "sites": [["C", "1a", 0, 0, 0], ["C", "1a", 0.0102, 0.6118, 0.2632], ["C", "1a", 0.0716, 0.6303, 0.4749], ["C", "1a", 0.1461, 0.5779, 0.3694], ["C", "1a", 0.1777, 0.77, 0.8589], ["C", "1a", 0.2022, 0.3619, 0.66], ["C", "1a", 0.2121, 0.9083, 0.0293], ["C", "1a", 0.2165, 0.5727, 0.5915], ["C", "1a", 0.2481, 0.1284, 0.3119], ["C", "1a", 0.2639, 0.4273, 0.8643], ["C", "1a", 0.2725, 0.6406, 0.7868], ["C", "1a", 0.3, 0.7956, 0.9584], ["C", "1a", 0.3138, 0.0677, 0.4384], ["C", "1a", 0.3446, 0.308, 0.779], ["C", "1a", 0.3868, 0.2417, 0.2179], ["C", "1a", 0.4108, 0.3739, 0.9815], ["C", "1a", 0.5201, 0.1205, 0.4689], ["C", "1a", 0.5941, 0.2929, 0.252], ["C", "1a", 0.6608, 0.2319, 0.3787], ["C", "1a", 0.7219, 0.7574, 0.3661], ["C", "1a", 0.8004, 0.7012, 0.2644], ["C", "1a", 0.8591, 0.7204, 0.4725], ["C", "1a", 0.8778, 0.9784, 0.8997], ["C", "1a", 0.9659, 0.863, 0.8306], ["H", "1a", 0.0658, 0.5725, 0.1805], ["H", "1a", 0.025, 0.3316, 0.6838], ["H", "1a", 0.087, 0.4013, 0.8913], ["H", "1a", 0.0878, 0.0875, 0.2855], ["H", "1a", 0.1384, 0.271, 0.0863], ["H", "1a", 0.2087, -0.0206, 0.5122], ["H", "1a", 0.2587, 0.2818, 0.5965], ["H", "1a", 0.312, 0.5085, 0.3702], ["H", "1a", 0.3071, 0.9248, 0.1075], ["H", "1a", 0.335, 0.1576, 0.83], ["H", "1a", 0.394, 0.6024, 0.5641], ["H", "1a", 0.4508, 0.6699, 0.762], ["H", "1a", 0.4673, 0.7286, 0.9806], ["H", "1a", 0.5218, 0.3358, 0.7536], ["H", "1a", 0.5567, 0.8282, 0.3613], ["H", "1a", 0.7001, 0.3826, 0.1804], ["H", "1a", 0.7127, 0.0493, 0.877], ["H", "1a", 0.8198, 0.272, 0.4069], ["H", "1a", 0.7898, 0.193, 0.0335], ["H", "1a", 0.801, 0.7619, 0.554], ["H", "1a", 0.8688, 0.8459, 0.7534], ["O", "1a", 0.1439, 0.6791, 0.6738], ["O", "1a", 0.6182, 0.3869, 0.9723], ["O", "1a", 0.9189, 0.1072, 0.0732], ["N", "1a", 0.3001, 0.3073, 0.0935], ["F", "1a", 0.5867, 0.0603, 0.592], ["F", "1a", 0.6656, 0.7344, 0.1621]], "relaxed_in": "r²SCAN+rVV10", "starting_structure": "a measured one from the Crystallography Open Database"}, "values": {"electron_mass_mₑ": 7.3, "electron_masses_by_direction_mₑ": {"at 17° from a": 4.1, "at 18° from c": 7.6, "normal to the ac plane": 25}, "electron_density_of_states_mass_mₑ": 6.6, "effective_density_of_conduction_states_at_300_K_per_cm3": 4.2e+20, "conduction_bottom_at": "zone-boundary point k = (0.5, 0.5, 0.5)", "distance_to_the_next_conduction_band_eV": 0.05, "hole_mass_mₑ": 42, "hole_masses_by_direction_mₑ": {"at 2° from a": 24, "at 15° from c": 46, "at 15° from the normal to the ac plane": "over 50"}, "hole_density_of_states_mass_mₑ": 15, "effective_density_of_valence_states_at_300_K_per_cm3": 1.5e+21, "valence_top_at": "zone-boundary point k = (0.5, 0.5, 0.5)", "distance_to_the_next_valence_band_eV": 0.24}, "ground_state": {"method": "r²SCAN+rVV10", "program": "dft", "energy_above_hull_meV_per_atom": 212, "magnetic_order": "none"}, "notes_on_the_results": {"notes": ["Holes, whose edge lies at the zone-boundary point k = (0.5, 0.5, 0.5): 23.7 mₑ at 2° from a, 46.4 at 15° from c and 140 at 15° from the normal to the ac plane, with a harmonic mean of 42.1. Their density-of-states mass, with all bands and valleys, is 15.3 mₑ. At the edge's own wavevector, the next band lies 0.24 eV lower. Among the states within 0.1 eV of the edge, that vertical distance is no smaller.", "The remaining notes are on the crystal's structure and ground state.", "Its volume ends 7% smaller than in the measured structure from which it began. The calculation leaves out thermal and zero-point expansion."], "on_the_method": {"known_error": "We have no test on crystals of molecules or on bands as narrow as its electrons' and holes', whose masses depend strongly on the functional, and whose real carriers often hop as small polarons."}}, "run_times": {"this_property": ["r²SCAN+rVV10 single point with band energies, 6 runs (51 atoms, 24 k-points): from 11 s (bands at 1 k-point) to 81 s (bands at 320 k-points) on 16 vCPUs, summing to 4.5 min.", "BoltzTraP2, band interpolation and Boltzmann transport (51 atoms, 6 bands, 399 irreducible k-points): 6 s on 4 vCPUs (AMD EPYC).", "Together these used 72 vCPU-minutes."]}}